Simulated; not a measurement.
{"formula": "La2O3", "space_group": "Ia-3", "property": "a dopant's or impurity's charge states, levels and formation energy", "of": {"defect": "Mg on La's site", "site": ["La", "8a", 0, 0, 0]}, "series": ["Guests on La's site in La2O3 (Ia-3)", "Mg on La's site in different crystals"], "results": {"r²SCAN": {"method": {"name": "r²SCAN supercell at one k-point, searched from several starting structures in PBEsol, corrected for its size, and set against HSE06's band edges, with the energies of the states that are stable or nearly so from a larger supercell of 160 atoms", "program": "VASP 6.6.1 for the supercells and the alignment of the band edges, and our DFT code for the host's permittivities, gap in HSE06 and competing phases, with our own scripts for the search, the relaxations and the size correction", "known_error": "As it's run here, 23 levels of single acceptors were 0.20 eV from measured ones on average, or 48% of their mean depth, and mostly too deep. It gave no value for 1 more, which may be the harder ones. The tests of the method as it's run here weren't blind: the calculation, and our rules for which values count, were refined after results on those cases had been seen, though nothing was fitted to them. With earlier builds and no larger supercell, a blind test missed our pass mark on 15 acceptors, whose depths were 0.20 eV from measured ones on average (75% of the mean depth), and mostly too large. Formation energies were checked only for 8 interstitial 3d metals in Si, and were 0.43 eV (16%) from measured ones on average, and mostly too low.", "formation_energies": "They are VASP's, all lowered by 0.04 eV, which is our DFT code's difference from it on single points at a charge of −1, each with its own elements. That is because VASP's PAW files here are lighter."}, "values": {"host_band_gap_in_HSE06_eV": 4.92, "stable_charges": [2, 1, -1], "transition_levels": [{"charges": "+2/+1", "above_valence_band_eV": 0.7, "below_conduction_band_eV": 4.22}, {"charges": "+1/-1", "above_valence_band_eV": 1.17, "below_conduction_band_eV": 3.76}], "formation_energy_with_fermi_level_at_valence_band_top_eV": {"+2": 1.1, "+1": 1.81, "0": 3.14, "-1": 4.14}, "formation_energy_with_fermi_level_in_mid_gap_eV": 1.68, "growth_for_these_energies": {"favours_the_defect": "most", "chemical_potentials_from_elements_at_0_K_eV": {"Mg": -4.85, "La": -7.53}, "in_equilibrium_with": ["O₂ gas at 1000 K and 1 bar", "solid MgO from the Materials Project"]}, "unpaired_electrons": {"+2": 1, "+1": 0, "-1": 0}, "capture_of_a_carrier": {"charge_before": 0, "captures": "electron", "zero_phonon_line_eV": 3.93, "relaxation_energy_eV": 1.37, "mean_phonon_energy_meV": 47, "huang_rhys_factor": 29.0, "classical_barrier_to_nonradiative_capture_eV": 1.2, "emission_peak_if_radiative_eV": 2.56, "emission_width_at_300_K_eV": 0.7}}, "bader_charges": {"method": "Bader's partition of r²SCAN's density in our DFT code, on VASP's structures and spins, in units of e. They are usually much smaller than formal charges.", "by_the_cell's_charge": {"+2": {"guest": 1.76, "atom_that_it_replaces": 2.11, "nearest_neighbours": [{"element": "O", "count": 5, "mean_charge": -1.1, "in_the_perfect_crystal": -1.4}]}, "+1": {"guest": 1.76, "atom_that_it_replaces": 2.11, "nearest_neighbours": [{"element": "O", "count": 5, "mean_charge": -1.21, "in_the_perfect_crystal": -1.4}]}, "−1": {"guest": 1.76, "atom_that_it_replaces": 2.11, "nearest_neighbours": [{"element": "O", "count": 3, "mean_charge": -1.48, "in_the_perfect_crystal": -1.4}]}}}, "second_code": {"method": "Our DFT code repeated the stable states in r²SCAN as single points on VASP's structures and spins, with its own PAW files and its own energies of the elements. It then searched each for a lower electronic state, with the spin free and the atoms held. The structures, the band edges, any change in a larger supercell and any hydrogen-like estimate are taken from the first calculation, so those aren't checked.", "levels_above_valence_band": {"(+2/+1)": {"VASP_eV": 0.7, "dft_eV": 0.73, "difference_as_percent_of_the_gap": 0.6}, "(+1/−1)": {"VASP_eV": 1.17, "dft_eV": 1.17, "difference_as_percent_of_the_gap": 0.2}}, "formation_energy_from_the_elements_in_mid_gap": {"VASP_eV": 4.4, "dft_eV": 4.36, "difference_as_percent": -1.0}, "search_by_charge": {"+2": "It found no state more than 0.05 eV lower.", "+1": "It found no state more than 0.05 eV lower.", "−1": "It found no state more than 0.05 eV lower."}}, "g0w0": {"method": "Our DFT code ran G₀W₀ from r²SCAN, without spin–orbit coupling, on the host's own cell, with a k-mesh of 2×2×2, and on the defect's closed shells, with the supercell's 80 sites and one k-point. A closed shell's quasiparticle gives the level with the atoms held, and our own code corrects that for the cell's size, taking its charge as a point. VASP's energy of the relaxation that follows is added where an electron leaves, and subtracted where one arrives. A level that takes several electrons at once is the mean of its steps. These levels weren't converged in the cell's size or checked against measurements, and a d or f level can depend strongly on the functional from which G₀W₀ starts.", "host's_gap_eV": 5.26, "levels": {"(+2/+1)": {"r²SCAN's_level_as_percent_of_HSE06's_gap": 14, "no_value_in_G₀W₀": "Some of the charge went to a band."}, "(+1/−1)": {"r²SCAN's_level_as_percent_of_HSE06's_gap": 24, "G₀W₀'s_level_above_its_valence_band_eV": 1.22, "as_percent_of_its_gap": 23, "steps": [{"from_charge": 1, "to_charge": 0, "G₀W₀'s_level_with_the_atoms_held_eV": 4.98, "r²SCAN's_relaxation_energy_eV": 3.19, "change_in_a_larger_supercell_eV": -0.01}, {"from_charge": -1, "to_charge": 0, "G₀W₀'s_level_with_the_atoms_held_eV": 0.19, "r²SCAN's_relaxation_energy_eV": 0.45, "change_in_a_larger_supercell_eV": 0.02}]}}}}, "HSE06": {"method": {"name": "HSE06 supercell at one k-point, with the atoms relaxed from where r²SCAN left them after a search in PBEsol, and also from where the other hybrid did, and corrected for its size, with r²SCAN's changes of energy in a larger supercell of 160 atoms", "program": "Our DFT code, after the semilocal runs in VASP 6.6.1, with our own scripts for the search, the relaxations and the size correction", "known_error": "As it's run here, 22 levels of single acceptors were 0.12 eV from measured ones on average, or 29% of their mean depth. It gave no value for 2 more, which may be the harder ones. The tests of the method as it's run here weren't blind: the calculation, and our rules for which values count, were refined after results on those cases had been seen, though nothing was fitted to them."}, "values": {"host_band_gap_eV": 4.94, "stable_charges": [2, 1, -1], "further_charges_may_be_stable": true, "transition_levels": [{"charges": "+2/+1", "above_valence_band_eV": 0.83, "below_conduction_band_eV": 4.11}, {"charges": "+1/-1", "above_valence_band_eV": 1.3, "below_conduction_band_eV": 3.64}]}}, "DD-RSH-CAM": {"method": {"name": "DD-RSH-CAM supercell at one k-point, with the atoms relaxed from where r²SCAN left them after a search in PBEsol, and also from where the other hybrid did, and corrected for its size, with r²SCAN's changes of energy in a larger supercell of 160 atoms", "program": "Our DFT code, after the semilocal runs in VASP 6.6.1, with our own scripts for the search, the relaxations and the size correction", "known_error": "As it's run here, 20 levels of single acceptors were 0.53 eV from measured ones on average, or 122% of their mean depth, and mostly too deep. We count that as a miss. It gave no value for 4 more, which may be the harder ones. The tests of the method as it's run here weren't blind: the calculation, and our rules for which values count, were refined after results on those cases had been seen, though nothing was fitted to them."}, "values": {"host_band_gap_eV": 6.22, "stable_charges": [2, 1, -1], "further_charges_may_be_stable": true, "transition_levels": [{"charges": "+2/+1", "above_valence_band_eV": 1.96, "below_conduction_band_eV": 4.25}, {"charges": "+1/-1", "above_valence_band_eV": 2.31, "below_conduction_band_eV": 3.91}]}}}, "agreement": "The functionals r²SCAN, HSE06 and DD-RSH-CAM agree that this defect can turn positive (a donor level) or negative (an acceptor level), and that it is stable at a charge of +2, +1 and −1. A level counts here however deep it is, and needn't dope the crystal. Further charges may be stable in HSE06 and DD-RSH-CAM. Of the levels that can be compared, (+2/+1) differs most: r²SCAN, HSE06 and DD-RSH-CAM put it 14%, 17% and 32% of the way up their gaps, and differ by 18% of the gap. These results aren't independent: the hybrids start from r²SCAN's structures and spins, or from each other's, and try no other charge, and r²SCAN takes HSE06's band edges.", "formation_energy_from_the_elements_in_mid_gap": {"about": "The guest comes from its element at 0 K, and any atom that it replaces returns to its own, so no compound limits their chemical potentials. The Fermi level is in the middle of HSE06's gap, and each method has its own lowest charge there. The elements have r²SCAN's structures and magnetic orders in each method, but for weak moments and moves worth under 0.05 eV, and any change that r²SCAN found in a larger supercell is added in each. Unless it's noted otherwise, the r²SCAN and rev-vdW-DF2 values are VASP's, shifted by our DFT code's difference from it on single points in r²SCAN. The HSE06 value comes from the same code and supercells as its levels, with no dispersion forces. The rev-vdW-DF2 value comes from single points in VASP on r²SCAN's structures and spins, at each charge within 0.5 eV of the lowest in r²SCAN. HSE06's and rev-vdW-DF2's formation energies haven't been checked against measurements. HSE06's value rests on elemental La, and a hybrid is poorly suited to a metal with partly filled d bands.", "r²SCAN": {"program": "VASP, shifted towards our DFT code", "charge": -1, "energy_eV": 4.36}, "HSE06": {"program": "our DFT code", "charge": -1, "energy_eV": 4.5, "by_charge_with_fermi_level_at_valence_band_top_eV": {"+2": 3.53, "+1": 4.36, "−1": 6.97}}, "rev-vdW-DF2": {"program": "VASP, shifted towards our DFT code", "charge": -1, "energy_eV": 3.98}, "agreement": {"on_the_sign": "they agree", "spread_eV": 0.52, "spread_as_percent_of_the_mean_size": 12}}, "explaining_quantities": {"about": "These are for the first supercell, and the charges that came out stable, except those whose energy is only an estimate. Each functional relaxes from the last one's structure, and stops once it's predicted to gain under 8 meV more (16 in r²SCAN, after its first step), so distances may be a few hundredths of an Å off its own minimum, or still the last one's. One k-point can split bonds that should be equal, by as much as 6% for a soft centre in a narrow gap, and so a splitting of that size doesn't show a real distortion. A guest's move off its site may be false too. Orbitals are Kohn–Sham ones at the supercell's one k-point, which misses the band edges, and count from that functional's own valence-band top with no correction for the cell's charge, so they aren't transition levels. The nearest atoms needn't all be bonded.", "host_band_edges_on_r²SCAN's_structure_with_the_mean_potentials_aligned": {"r²SCAN": {"valence_band_top_eV": 0.0, "conduction_band_bottom_eV": 3.9}, "HSE06": {"valence_band_top_eV": -0.68, "conduction_band_bottom_eV": 4.25}}, "host_static_permittivity_in_r²SCAN_principal_values": [17.3, 17.3, 17.3], "r²SCAN": {"moments_and_shares": "within VASP's atomic spheres", "nearest_atoms_of_the_replaced_atom_Å": {"O": [2.45, 2.45, 2.45, 2.45, 2.45, 2.45]}, "by_charge": {"+2": {"nearest_atoms_Å": {"O": [2.0, 2.0, 2.04, 2.15, 2.17, 3.01]}, "guest_off_its_site_Å": 0.62, "largest_move_of_a_host_atom_Å": 0.94, "the_cell's_moment_μB": 1, "moment_on_the_guest_μB": 0.0, "highest_filled_orbital": {"eV": -0.06, "percent_on_the_guest": 0}, "lowest_empty_orbital": {"eV": 0.22, "percent_on_the_guest": 0}}, "+1": {"nearest_atoms_Å": {"O": [2.06, 2.06, 2.07, 2.12, 2.16, 3.11]}, "guest_off_its_site_Å": 0.52, "largest_move_of_a_host_atom_Å": 0.86, "the_cell's_moment_μB": 0, "highest_filled_orbital": {"eV": 0.05, "percent_on_the_guest": 0}, "lowest_empty_orbital": {"eV": 3.44, "percent_on_the_guest": 0}}, "-1": {"nearest_atoms_Å": {"O": [2.11, 2.11, 2.12, 2.68, 2.69, 2.7]}, "guest_off_its_site_Å": 0.34, "largest_move_of_a_host_atom_Å": 0.22, "the_cell's_moment_μB": 0, "highest_filled_orbital": {"eV": 0.04, "percent_on_the_guest": 0}, "lowest_empty_orbital": {"eV": 4.11, "percent_on_the_guest": 1}}}}, "HSE06": {"moments_and_shares": "Hirshfeld's and Voronoi's, in our DFT code", "nearest_atoms_of_the_replaced_atom_Å": {"O": [2.45, 2.45, 2.45, 2.45, 2.45, 2.45]}, "by_charge": {"+3": {"is_settled": false, "nearest_atoms_Å": {"O": [1.98, 2.01, 2.04, 2.08, 2.39, 2.52]}, "guest_off_its_site_Å": 0.72, "largest_move_of_a_host_atom_Å": 1.54, "the_cell's_moment_μB": 0, "highest_filled_orbital": {"eV": -0.11, "percent_on_the_guest": 0}, "lowest_empty_orbital": {"eV": 4.37, "percent_on_the_guest": 1}}, "+2": {"nearest_atoms_Å": {"O": [1.99, 1.99, 2.03, 2.18, 2.27, 3.2]}, "guest_off_its_site_Å": 0.73, "largest_move_of_a_host_atom_Å": 1.03, "the_cell's_moment_μB": 1, "moment_on_the_guest_μB": 0.01, "highest_filled_orbital": {"eV": -0.06, "percent_on_the_guest": 0}, "lowest_empty_orbital": {"eV": 1.93, "percent_on_the_guest": 0}}, "+1": {"nearest_atoms_Å": {"O": [2.07, 2.08, 2.08, 2.13, 2.17, 3.19]}, "guest_off_its_site_Å": 0.54, "largest_move_of_a_host_atom_Å": 0.88, "the_cell's_moment_μB": 0, "highest_filled_orbital": {"eV": 0.07, "percent_on_the_guest": 0}, "lowest_empty_orbital": {"eV": 4.89, "percent_on_the_guest": 0}}, "-1": {"nearest_atoms_Å": {"O": [2.12, 2.12, 2.12, 2.69, 2.7, 2.71]}, "guest_off_its_site_Å": 0.34, "largest_move_of_a_host_atom_Å": 0.21, "the_cell's_moment_μB": 0, "highest_filled_orbital": {"eV": 0.02, "percent_on_the_guest": 0}, "lowest_empty_orbital": {"eV": 5.17, "percent_on_the_guest": 2}}}}, "DD-RSH-CAM": {"moments_and_shares": "Hirshfeld's and Voronoi's, in our DFT code", "nearest_atoms_of_the_replaced_atom_Å": {"O": [2.45, 2.45, 2.45, 2.45, 2.45, 2.45]}, "by_charge": {"+3": {"is_settled": false, "nearest_atoms_Å": {"O": [1.96, 1.99, 2.01, 2.1, 2.48, 2.51]}, "guest_off_its_site_Å": 0.75, "largest_move_of_a_host_atom_Å": 1.54, "the_cell's_moment_μB": 0, "highest_filled_orbital": {"eV": -0.1, "percent_on_the_guest": 0}, "lowest_empty_orbital": {"eV": 5.95, "percent_on_the_guest": 1}}, "+2": {"nearest_atoms_Å": {"O": [1.97, 1.98, 2.01, 2.18, 2.26], "La": [3.22]}, "guest_off_its_site_Å": 0.76, "largest_move_of_a_host_atom_Å": 1.03, "the_cell's_moment_μB": 1, "moment_on_the_guest_μB": 0.0, "highest_filled_orbital": {"eV": -0.05, "percent_on_the_guest": 0}, "lowest_empty_orbital": {"eV": 4.11, "percent_on_the_guest": 0}}, "+1": {"nearest_atoms_Å": {"O": [2.06, 2.06, 2.07, 2.12, 2.16, 3.27]}, "guest_off_its_site_Å": 0.56, "largest_move_of_a_host_atom_Å": 0.9, "the_cell's_moment_μB": 0, "highest_filled_orbital": {"eV": 0.06, "percent_on_the_guest": 0}, "lowest_empty_orbital": {"eV": 6.22, "percent_on_the_guest": 0}}, "-1": {"nearest_atoms_Å": {"O": [2.02, 2.02, 2.02, 2.96, 2.97, 2.98]}, "guest_off_its_site_Å": 0.57, "largest_move_of_a_host_atom_Å": 0.25, "the_cell's_moment_μB": 0, "highest_filled_orbital": {"eV": 0.0, "percent_on_the_guest": 0}, "lowest_empty_orbital": {"eV": 6.49, "percent_on_the_guest": 2}}}}}, "structure": {"host": {"relaxed_in": "r²SCAN", "relaxed_by": "our DFT code", "cell": {"a": 11.379}, "sites": [["La", "8a", 0, 0, 0], ["La", "24d", 0.2789, 0, 0.25], ["O", "48e", 0.102, 0.1393, 0.6285]], "starting_structure": "a calculated one from the Materials Project"}, "defect_in_r²SCAN": {"supercell_vectors_Å": [[0.0, 0.0, -11.379], [0.0, 11.379, 0.0], [11.379, 0.0, 0.0]], "the_16_nearest_atoms_from_the_guest_by_charge_Å": {"+2": [["O", -1.3, 0.56, -1.41], ["O", -0.93, 0.95, 1.5], ["O", 1.58, 0.88, -0.95], ["O", 1.19, -1.54, 0.9], ["O", 1.05, -1.84, -0.49], ["O", -1.57, -2.16, 1.39], ["La", 0.09, 2.29, -2.39], ["La", -2.71, 1.91, 0.14], ["La", 2.67, -0.45, -2.68], ["La", -2.36, -0.59, 2.95], ["La", 2.93, 2.58, 0.16], ["La", 0.13, 2.24, 3.27], ["O", -1.48, 3.66, -1.03], ["La", -3.02, -0.6, -2.68], ["O", 1.29, 3.57, 1.6], ["La", 0.02, -3.48, 2.61]], "+1": [["O", -1.36, 0.62, -1.41], ["O", -0.99, 1.01, 1.5], ["O", 1.52, 1.02, -0.98], ["O", 1.2, -1.49, 0.93], ["O", 0.99, -1.83, -0.57], ["O", -1.77, -2.1, 1.45], ["La", 0.01, 2.36, -2.39], ["La", -2.75, 1.97, 0.14], ["La", 2.55, -0.37, -2.63], ["La", -2.44, -0.51, 2.95], ["La", 2.85, 2.68, 0.14], ["La", 0.05, 2.31, 3.27], ["La", -3.1, -0.51, -2.69], ["O", 1.2, 3.65, 1.6], ["La", -0.05, -3.31, 2.53], ["O", -1.56, 3.73, -1.04]], "-1": [["O", -1.18, 1.28, 1.2], ["O", 1.29, 1.19, -1.18], ["O", 1.2, -1.18, 1.28], ["O", -1.7, 0.98, -1.82], ["O", -1.82, -1.71, 0.99], ["O", 0.99, -1.83, -1.71], ["La", -2.95, 2.23, -0.19], ["La", -0.22, 2.59, -2.65], ["La", -2.65, -0.23, 2.59], ["La", 2.24, -0.2, -2.96], ["La", -0.19, -2.96, 2.24], ["La", 2.6, -2.65, -0.22], ["La", -0.17, 2.61, 2.95], ["La", 2.63, 2.95, -0.18], ["La", 2.95, -0.18, 2.62], ["O", 0.98, 3.94, 1.28]]}}}, "notes": {"on all the methods": ["Charges from +3 to −1 were calculated, in a supercell of 80 atoms whose images lie 11.4 Å apart. There, at one mean-value k-point, away from Γ, VASP relaxed 100 defect structures with PBEsol, and then, with r²SCAN, the best at each charge that the defect held. A relaxation stops, often at its first step in the second functional, once it is predicted to gain under 4 meV more in the first or 8 meV in the second (16 after its first step), and that gain is counted. One that runs out of steps may have up to 50 meV left. The size correction (after Kumagai and Oba) uses a static permittivity of 17.3. Of the structures in PBEsol, 40 began from random distortions on the reported site, at charges of +2, +1, 0 and −1, and 18 of these came to no usable end. Where PBEsol left other forms near the best there, the lowest few were relaxed in r²SCAN too. Last, six in PBEsol began from the best structure of a nearby charge. That stage found no clearly lower state that is counted. Since the first supercell's size can decide between close structures, two more of them, at a charge of −1, were relaxed in r²SCAN in a larger one too. No clearly lower state came of that. Each of two sites of La had its own search through the charges. The numbers here are for the site La1, on which the defect costs least in r²SCAN, to within 0.05 eV, at a charge of +1.", "Much of the conduction-band bottom lies on La, whose 4f levels r²SCAN misplaces, so the defect's levels are less sure than usual.", "The levels on the other site are only for information, and are from r²SCAN's energies in the first supercell, counted from HSE06's valence-band top. On La2 it costs 0.05 eV more in mid-gap, and has (+2/+1) at 0.74 eV; (+1/−1) at 1.18 eV.", "Only the nearest neighbours are listed, so longer bonds may be left out.", "An element's sites are numbered in the order in which the structure lists them.", "Every value leaves out spin–orbit coupling, which in r²SCAN hardly changes the host's gap.", "The host was relaxed with its symmetry kept. On a coarser k-mesh that both codes took, VASP's gap with the supercell's PAW files differs from our DFT code's in HSE06 by +0.018 eV (+0.4%), and in DD-RSH-CAM by −0.001 eV (+0.0%).", "DD-RSH-CAM's share of exact exchange comes from the electronic permittivity in r²SCAN, and wasn't made self-consistent. Fitted to the screening in the random-phase approximation on r²SCAN's bands, its inverse range is 1.35 Å⁻¹.", "The search can still miss a lower structure. In 91 settled defects of a random sample, twelve further random starting structures at each charge that they held lowered the least energy at some Fermi level by over 0.1 eV in 11, in r²SCAN's first supercell. The median of those falls was 0.4 eV (17% of the gap), and the largest 1.9 eV. Counting unstable charges too, 27 of 424 states fell by over 0.1 eV. This record's values include no such further random structures.", "To scale any error here, 0.1 eV is 2% of this crystal's gap in HSE06. The tests and other runs of ours that the methods' notes cite mostly used earlier builds of the programs."], "on r²SCAN": ["Aligned by the mean electrostatic potential, HSE06's valence-band top lies 0.67 eV below r²SCAN's, and its conduction-band bottom 0.35 eV above r²SCAN's, whose gap is 3.90 eV with the supercell's settings. Unless it is said below, a deep level stays put while those edges move, so its depth changes by that edge's shift.", "With r²SCAN, VASP also relaxed the states that are stable or nearly so in a larger supercell, of 160 atoms whose images lie 16.1 Å apart, and corrected them likewise. That changed their energies by −0.05 eV at +2, +0.02 eV at +1, +0.01 eV at 0 and +0.03 eV at −1. The results include those changes, while the structures and the relaxation that follows a capture are the first cell's. Any other charge takes the change of the nearest one that was repeated. Counting from the valence-band top, the first cell alone gave (+2/+1) at 0.63 eV; (+1/−1) at 1.16 eV.", "The level (+1/−1) takes more than one electron at once (negative U), and there the charge 0 lies 0.17 eV higher.", "At a charge of −1, it has 3 O at 2.11 Å, where La had 6 O at 2.45 Å (of which 3 O are now 2.69 Å away), and lies 0.3 Å off the site. At a charge of +1, it has 5 O at 2.06 to 2.16 Å, where La had 6 O at 2.45 Å (of which 1 O is now 3.11 Å away), and lies 0.5 Å off the site, and 2 O atoms have moved 0.8 to 0.9 Å towards the defect's site, and two O have formed a bond of 1.55 Å. At a charge of +2, with one unpaired electron and 65% of the atoms' spin on two O, it has 5 O at 2.00 to 2.17 Å, where La had 6 O at 2.45 Å (of which 1 O is now 3.01 Å away), and lies 0.6 Å off the site, and 2 O atoms have moved 0.9 Å towards the defect's site, and two O have formed a bond of 1.42 Å.", "At a charge of 0 the defect can capture an electron from the conduction-band bottom, which frees 3.93 eV. The atoms then move, by 3.7 amu^½ Å in mass-weighted distance, and give 1.37 eV to phonons, so the emission peaks at 2.56 eV. Of that relaxation, 0.32 eV is the correction for the cell's size, mostly for the ions' polarisation beyond it. The motion and its forces are only those within the cell. By the forces that set off that motion, the phonons' mean energy is 47 meV, and so the Huang–Rhys factor is 29. That makes the band 0.60 eV wide at half its height in the cold, and 0.70 eV at 300 K. The two states' parabolas cross 1.2 eV up, which is the classical barrier to capture without light. Any error in HSE06's gap passes into these energies. This capture is at the level (0/−1), 1.00 eV above the valence-band top and 3.93 eV below the conduction-band bottom. That isn't among the levels above, since the state at a charge of 0 misses being stable by 0.17 eV where it comes nearest. In that state, with one unpaired electron and 89% of the atoms' spin on two O, it has 5 O at 2.08 to 2.28 Å, where La had 6 O at 2.45 Å (of which 1 O is now 2.96 Å away), and lies 0.3 Å off the site. Stiff modes rule the phonons' mean energy, so the Huang–Rhys factor is a lower bound. In our tests of an earlier version of this method in GaN, emission peaks were 0.15 to 0.9 eV too low, or 4 to 26% of its gap.", "With the Fermi level at the valence-band top, the formation energy is 2.32 eV at a charge of +3. By these runs that charge is never stable, and in a larger cell the defect may not keep it.", "O₂ is taken as no richer than at 1000 K and 1 bar, and all else is at 0 K. With the Fermi level less than 0.78 eV below the conduction-band bottom its energy is below zero, so it would form until it had pushed the Fermi level back.", "HSE06 often makes so wide a gap too narrow, by a few tenths of an eV or, in the widest, by over 2 eV, so levels may lie further from one edge or both than is given, and one just inside the true gap may be missed. The edges' error also passes into the formation energies of charged states, and of those with a shallow or localised carrier.", "The chemical potentials rest on energies at 0 K in r²SCAN, by our DFT code, of the elements, the host and any competing phases, each relaxed within its symmetry and searched for lower magnetic states in small cells. Those phases were picked from lists of known and predicted crystals by earlier calculations and learned potentials' estimates, so one may have been missed. Unmeasured cells that seem to be only the host with a little of the guest weren't counted.", "Between the charges +2 and +1 this Mg's Bader charge changes by only 0.01 e, so the carriers that make that difference probably lie mostly on the host's atoms.", "Between the charges +1 and −1 this Mg's Bader charge changes by only 0.01 e, so the carriers that make that difference probably lie mostly on the host's atoms.", "This Mg has no valence electron left to give once the defect's charge is −1, so at +1 the further holes are on the host's atoms."], "on HSE06": ["Our DFT code then relaxed the perfect cell and eight of the defect's structures in HSE06, on the same lattice. The perfect cell's atoms moved by up to 0.01 Å, which gained 0.01 eV, and the defect's structures were given the same moves beforehand. The valence-band top and the gap of 4.94 eV are HSE06's by our DFT code for the crystal's own cell, whose atoms were relaxed likewise, but on a k-mesh and with its symmetry kept. That widened the gap by 0.02 eV.", "A charge of +3 isn't counted, since its last carriers may belong to the host, and stay near the defect only in so small a cell. But it may be a real state of the defect.", "At each structure's end our DFT code searched for a lower electronic state, with the net spin free. The atoms were held in that search, so it can miss a state that is lower only once they have moved. For the states that count it found none more than 0.03 eV lower.", "At a charge of +3 the defect was also relaxed from the structure and spin that it has in DD-RSH-CAM, which gave no clearly lower state that it holds tightly. At a charge of 0 the defect was also relaxed from the structure and spin that it has in DD-RSH-CAM, which gave no clearly lower state that it holds tightly. At a charge of −1 the defect was also relaxed from the structure and spin that it has in DD-RSH-CAM, which gave no clearly lower state that it holds tightly.", "With r²SCAN, VASP also relaxed the states that are stable or nearly so in a larger supercell, of 160 atoms whose images lie 16.1 Å apart, and corrected them likewise. That changed their energies by −0.05 eV at +2, +0.02 eV at +1, +0.01 eV at 0 and +0.03 eV at −1. HSE06 wasn't run in that cell, and its energies at those charges are given the same changes. Any other charge takes the change of the nearest one that was repeated.", "As the Fermi level rises through the gap, the defect's charge seems to go from +3 to +2, then +1, then −1. (+3/+2) isn't settled, and came out 0.70 eV above the valence-band top and 4.25 eV below the conduction-band bottom. (+2/+1) lies 0.83 eV above the valence-band top and 4.11 eV below the conduction-band bottom. (+1/−1) lies 1.30 eV above the valence-band top and 3.64 eV below the conduction-band bottom. It takes more than one electron at once (negative U), and there the charge 0 lies 0.41 eV higher.", "Counting from the valence-band top, the study from r²SCAN's energies, in HSE06's gap of 4.92 eV on r²SCAN's structure, has (+2/+1) at 0.71 eV; (+1/−1) at 1.17 eV.", "At a charge of −1, it has 3 O at 2.12 Å, where La had 6 O at 2.45 Å (of which 3 O are now 2.70 Å away), and lies 0.3 Å off the site. At a charge of +1, it has 5 O at 2.07 to 2.17 Å, where La had 6 O at 2.45 Å (of which 1 O is now 3.19 Å away), and lies 0.5 Å off the site, and 2 O atoms have moved 0.8 to 0.9 Å towards the defect's site, and two O have formed a bond of 1.51 Å. At a charge of +2, with one unpaired electron and 93% of the atoms' spin on two O, it has 5 O at 1.99 to 2.27 Å, where La had 6 O at 2.45 Å (of which 1 O is now 3.20 Å away), and lies 0.7 Å off the site, and 2 O atoms have moved 1.0 Å towards the defect's site, and two O have formed a bond of 1.32 Å. At a charge of +3, it has 6 O at 1.98 to 2.52 Å, where La had 6 O at 2.45 Å, and lies 0.7 Å off the site, and one O atom has moved 1.5 Å towards the defect's site, and two O have formed a bond of 1.44 Å.", "The defect's own relaxation in HSE06 gained 2.14 eV at +3, 0.32 eV at +2, 0.06 eV at +1, 0.04 eV at 0 and 0.01 eV at −1.", "The following capture's numbers are only for information, and aren't settled, since one of its two states isn't counted as stable. At a charge of 0 the defect can capture an electron from the conduction-band bottom, which frees 4.05 eV. The atoms then move, by 3.9 amu^½ Å in mass-weighted distance, and give 1.63 eV to phonons, so the emission peaks at 2.42 eV. Of that relaxation, 0.34 eV is the correction for the cell's size, mostly for the ions' polarisation beyond it. The motion and its forces are only those within the cell. By the forces that set off that motion, the phonons' mean energy is 47 meV, and so the Huang–Rhys factor is 35. That makes the band 0.65 eV wide at half its height in the cold, and 0.77 eV at 300 K. The two states' parabolas cross 0.90 eV up, which is the classical barrier to capture without light. Any error in HSE06's gap passes into these energies. This capture is at the level (0/−1), 0.89 eV above the valence-band top and 4.05 eV below the conduction-band bottom. That isn't among the levels above, since the state at a charge of 0 misses being stable by 0.41 eV where it comes nearest. In that state, with one unpaired electron and 92% of the atoms' spin on two O, it has 5 O at 2.10 to 2.29 Å, where La had 6 O at 2.45 Å (of which 1 O is now 3.03 Å away), and lies 0.4 Å off the site.", "HSE06 often makes so wide a gap too narrow, by a few tenths of an eV or, in the widest, by over 2 eV, so levels may lie further from one edge or both than is given, and one just inside the true gap may be missed.", "The search can miss holes that are trapped on separate anions, and the hybrid was given a further start for them only where its notes say so, on one choice of atoms. So a state with several holes may lie lower than any here, by some tenths of an eV or more, which would move or add levels on the valence band's side.", "This Mg has no valence electron left to give once the defect's charge is −1, so at +1 and +3 the further holes are on the host's atoms."], "on DD-RSH-CAM": ["Our DFT code then relaxed the perfect cell and eight of the defect's structures in DD-RSH-CAM, on the same lattice. The perfect cell's atoms moved by up to 0.01 Å, which gained 0.02 eV, and the defect's structures were given the same moves beforehand. The valence-band top and the gap of 6.22 eV are DD-RSH-CAM's by our DFT code for the crystal's own cell, whose atoms were relaxed likewise, but on a k-mesh and with its symmetry kept. That widened the gap by 0.03 eV. DD-RSH-CAM's share of exact exchange falls from 100% at short range to 25% at long range, which is the inverse of the crystal's electronic permittivity, and is half way between at 0.4 Å.", "A charge of +3 isn't counted, since its last carriers may belong to the host, and stay near the defect only in so small a cell. But it may be a real state of the defect.", "At each structure's end our DFT code searched for a lower electronic state, with the net spin free. The atoms were held in that search, so it can miss a state that is lower only once they have moved. For the states that count it found none more than 0.03 eV lower.", "At a charge of +3 the defect was also relaxed from the structure and spin that it has in HSE06, which gave the state that counts, whose gain on relaxing is from there. At a charge of 0 the defect was also relaxed from the structure and spin that it has in HSE06, which gave no clearly lower state that it holds tightly. At a charge of −1 the defect was also relaxed from the structure and spin that it has in HSE06, which gave no clearly lower state that it holds tightly.", "With r²SCAN, VASP also relaxed the states that are stable or nearly so in a larger supercell, of 160 atoms whose images lie 16.1 Å apart, and corrected them likewise. That changed their energies by −0.05 eV at +2, +0.02 eV at +1, +0.01 eV at 0 and +0.03 eV at −1. DD-RSH-CAM wasn't run in that cell, and its energies at those charges are given the same changes. Any other charge takes the change of the nearest one that was repeated.", "As the Fermi level rises through the gap, the defect's charge seems to go from +3 to +2, then +1, then −1. (+3/+2) isn't settled, and came out 1.60 eV above the valence-band top and 4.62 eV below the conduction-band bottom. (+2/+1) lies 1.96 eV above the valence-band top and 4.25 eV below the conduction-band bottom. (+1/−1) lies 2.31 eV above the valence-band top and 3.91 eV below the conduction-band bottom. It takes more than one electron at once (negative U), and there the charge 0 lies 0.27 eV higher.", "Counting from the valence-band top, the study from r²SCAN's energies, in HSE06's gap of 4.9 eV, has (+2/+1) at 0.71 eV; (+1/−1) at 1.17 eV. That puts (+2/+1) 4.22 eV and (+1/−1) 3.76 eV below HSE06's conduction-band bottom.", "At a charge of −1, it has 3 O at 2.02 Å, where La had 6 O at 2.45 Å (of which 3 O are now 2.97 Å away), and lies 0.6 Å off the site. At a charge of +1, it has 5 O at 2.06 to 2.16 Å, where La had 6 O at 2.45 Å (of which 1 O is now 3.27 Å away), and lies 0.6 Å off the site, and 2 O atoms have moved 0.9 Å towards the defect's site, and two O have formed a bond of 1.47 Å. At a charge of +2, with one unpaired electron and 97% of the atoms' spin on two O, it has 5 O at 1.97 to 2.26 Å, where La had 6 O at 2.45 Å (of which 1 O is now 3.29 Å away), and lies 0.8 Å off the site, and 2 O atoms have moved 1.0 Å towards the defect's site, and two O have formed a bond of 1.29 Å. At a charge of +3, it has 6 O at 1.96 to 2.51 Å, where La had 6 O at 2.45 Å, and lies 0.7 Å off the site, and one O atom has moved 1.5 Å towards the defect's site, and two O have formed a bond of 1.41 Å.", "The defect's own relaxation in DD-RSH-CAM gained 0.06 eV at +3, 0.55 eV at +2, 0.12 eV at +1, 0.23 eV at 0 and 0.06 eV at −1.", "The following capture's numbers are only for information, and aren't settled, since one of its two states isn't counted as stable. At a charge of 0 the defect can capture an electron from the conduction-band bottom, which frees 4.18 eV. The atoms then move, by 5.2 amu^½ Å in mass-weighted distance, and give 1.76 eV to phonons, so the emission peaks at 2.42 eV. Of that relaxation, 0.36 eV is the correction for the cell's size, mostly for the ions' polarisation beyond it. The motion and its forces are only those within the cell. By the forces that set off that motion, the phonons' mean energy is 41 meV, and so the Huang–Rhys factor is 43. That makes the band 0.63 eV wide at half its height in the cold, and 0.78 eV at 300 K. The two states' parabolas cross 0.83 eV up, which is the classical barrier to capture without light. Any error in DD-RSH-CAM's gap passes into these energies. This capture is at the level (0/−1), 2.04 eV above the valence-band top and 4.18 eV below the conduction-band bottom. That isn't among the levels above, since the state at a charge of 0 misses being stable by 0.27 eV where it comes nearest. In that state, with one unpaired electron and 89% of the atoms' spin on one O, it has 5 O at 2.03 to 2.42 Å, where La had 6 O at 2.45 Å (of which 1 O is now 3.23 Å away), and lies 0.4 Å off the site.", "In our tests on oxides of Zn, Cd or main-group metals, DD-RSH-CAM's gap was usually wider than the measured one, in nine of them by 0.7 eV on average. So this gap may be too wide, and levels may lie nearer one edge or both than is given.", "The search can miss holes that are trapped on separate anions, and the hybrid was given a further start for them only where its notes say so, on one choice of atoms. So a state with several holes may lie lower than any here, by some tenths of an eV or more, which would move or add levels on the valence band's side.", "This Mg has no valence electron left to give once the defect's charge is −1, so at +1 and +3 the further holes are on the host's atoms."]}, "run_times": ["HSE06 single point, with a search for lower states, in our DFT code (80 atoms): 20 s on one H100.", "HSE06 relaxation, with a search for lower states, in our DFT code (80 atoms): 20 s on one H100.", "HSE06 band edges of the host in our DFT code (40 atoms): 65 s on 16 vCPUs (Intel Xeon).", "HSE06 relaxation of the host's own cell in our DFT code (40 atoms): 213 s on 8 vCPUs (Intel Xeon).", "HSE06 band edges of the host in our DFT code (40 atoms): 107 s on 8 vCPUs (AMD EPYC).", "HSE06 relaxation, with a search for lower states, in our DFT code, 8 runs (80 atoms): 633 to 11,466 s each on 8 vCPUs (AMD EPYC, Intel Xeon).", "DD-RSH-CAM single point, with a search for lower states, in our DFT code, 2 runs (80 atoms): 309 to 868 s each on 8 vCPUs (AMD EPYC).", "DD-RSH-CAM relaxation, with a search for lower states, in our DFT code, 9 runs (80 atoms): 792 to 5,884 s each on 8 vCPUs (AMD EPYC, Intel Xeon).", "DD-RSH-CAM band edges of the host in our DFT code (40 atoms): 56 s on 16 vCPUs (AMD EPYC).", "DD-RSH-CAM relaxation of the host's own cell in our DFT code (40 atoms): 200 s on 8 vCPUs (AMD EPYC).", "DD-RSH-CAM band edges of the host in our DFT code (40 atoms): 292 s on 8 vCPUs (Intel Xeon).", "HSE06 single point, with a search for lower states, in our DFT code (80 atoms): 261 s on 8 vCPUs (AMD EPYC).", "HSE06 single point of a reference in our DFT code, 2 runs (2 to 4 atoms): 24 to 67 s each on 8 vCPUs (AMD EPYC).", "r²SCAN single point, with a search for lower states, in our DFT code, 4 runs (80 atoms): 80 to 151 s each on 8 vCPUs (AMD EPYC).", "r²SCAN single point of a reference in our DFT code, 2 runs (2 to 4 atoms): 4 to 5 s each on 8 vCPUs (AMD EPYC).", "G₀W₀ of the host in our DFT code (40 atoms): 53 s on 16 vCPUs (AMD EPYC).", "G₀W₀ of a doped supercell in our DFT code, 2 runs (80 atoms): 153 to 373 s each on 16 vCPUs (Intel Xeon)."]}